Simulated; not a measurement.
{"formula": "Li3Ni2SbO6", "space_group": "C2/m", "property": "electronic permittivity and Born charges", "method": {"name": "HSE06 perturbation theory, with the ions held, on the structure from r²SCAN+U (U = 2.4 eV on Ni), in its magnetic order and averaged over that order's domains", "program": "dft", "known_error": "In our tests of HSE06 on 15 magnetic insulators, beside four in which it gave no value or didn't finish, the electronic permittivity was typically 6% from the measured one, and no crystal's mean error was much over 10%, except in two compounds of Eu, whose values were 20 and 51% too high."}, "notes": ["The indices and the reflectance, at normal incidence, hold well below the gap and above the vibrations, and the polarisability is by Clausius and Mossotti's relation. A single permittivity is a mean over directions, and the single index and the reflectance follow from the mean electronic permittivity. The principal indices are listed lowest first, and the birefringence is their spread.", "Tensors have x along a and y in the plane of a and b, and a Born tensor is that of the atom at its site's listed position, with a row for each direction of the field. An element's sites are numbered in the structure's order.", "The structure's stability wasn't tested in HSE06.", "The values leave out spin–orbit coupling.", "The remaining notes are on the crystal's structure and ground state.", "In our tests on oxides of divalent Mn or Ni, the gap in r²SCAN with a U was mostly too narrow, by up to 1.8 eV.", "r²SCAN+U can choose the wrong magnetic order, or give one to a crystal that really has none."], "caution": "The crystal's structure or ground state is in some doubt; see the notes after the results.", "values": {"electronic_permittivity": 3.63, "refractive_index": 1.91, "principal_refractive_indices": [1.777, 1.967, 1.968], "birefringence": 0.191, "reflectance_below_the_gap": 0.097, "electronic_polarisability_Å3_per_formula_unit": 12.5, "electronic_permittivity_tensor": [[3.87, 0, 0], [0, 3.87, 0], [0, 0, 3.16]], "born_charges_e": [{"site": "Li1", "mean": 1.23, "tensor": [[1.2, 0, -0.01], [0, 0.99, 0], [0, 0, 1.49]]}, {"site": "Li2", "mean": 1.24, "tensor": [[1.05, 0, 0.01], [0, 1.16, 0], [0, 0, 1.5]]}, {"site": "Ni", "mean": 1.83, "tensor": [[2.18, 0, 0.01], [0, 2.18, 0], [0, 0, 1.14]]}, {"site": "Sb", "mean": 4.3, "tensor": [[4.88, 0, 0], [0, 4.88, 0], [0.02, 0, 3.14]]}, {"site": "O1", "mean": -1.92, "tensor": [[-2.21, 0, 0.06], [0, -1.94, 0], [0.1, 0, -1.62]]}, {"site": "O2", "mean": -1.95, "tensor": [[-2.03, 0.13, -0.04], [0.12, -2.17, 0.07], [-0.06, 0.11, -1.66]]}]}, "structure": {"cell": {"a": 5.181, "b": 8.964, "c": 5.135, "beta": 109.74}, "sites": [["Li", "2a", 0, 0, 0], ["Li", "4g", 0, 0.3248, 0], ["Ni", "4h", 0, 0.1664, 0.5], ["Sb", "2d", 0, 0.5, 0.5], ["O", "4i", 0.2578, 0, 0.7287], ["O", "8j", 0.237, 0.3404, 0.7333]], "relaxed_in": "r²SCAN+U (U = 2.4 eV on Ni)", "starting_structure": "a measured one from the Crystallography Open Database"}, "ground_state": {"method": "r²SCAN+U", "program": "dft", "energy_above_hull_meV_per_atom": 0, "magnetic_order": "antiferromagnetic"}, "notes_on_the_results": {"notes": ["The remaining notes are on the crystal's structure and ground state.", "Learned potentials relaxed some other structures of this formula and put them higher, and DFT didn't calculate them, so one may still be lower."]}, "run_times": {"this_property": ["HSE06 single point (24 atoms, 12 k-points, spin-polarised): 16 s on 16 vCPUs (AMD EPYC).", "HSE06 DFPT permittivity and Born charges with their ground state (24 atoms, 12 k-points, further k-points of its own for the field's response, spin-polarised): 3.3 min on 16 vCPUs (AMD EPYC).", "Together these used 58 vCPU-minutes."]}}